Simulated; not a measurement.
{"formula": "WO3", "space_group": "Cmcm", "property": "elastic stiffness", "method": {"name": "r²SCAN, from the stresses under strains of about 1% with the atoms relaxed, at 0 K", "program": "dft", "known_error": "In our tests of r²SCAN on semiconductors and insulators without moments, the bulk modulus was typically 6% from the measured one (167 crystals), and the shear modulus 4%, mostly too high (57)."}, "notes": ["The constants are the independent ones, in Voigt's notation, with x along a and y in the plane of a and b.", "The first three moduli are a polycrystal's, as Hill's means of Reuss's and Voigt's bounds, and they give the sound speeds and the Debye temperature. The hydrostatic bulk modulus is a single crystal's, in the limit of zero pressure. The minimum conductivity is Cahill's estimate of what vibrations alone would carry in the same solid fully disordered, at high temperature, and isn't the crystal's.", "An elastically stable crystal can still have unstable vibrations.", "The values leave out spin–orbit coupling.", "The remaining notes are on the crystal's structure and ground state.", "The gap in r²SCAN is typically 20 to 30% too narrow, by our tests.", "With spin–orbit coupling a gap in r²SCAN is usually too narrow, so it needn't be nearer the real one than the gap without."], "values": {"bulk_modulus_GPa": 158, "shear_modulus_GPa": 68.9, "young_modulus_GPa": 181, "poisson_ratio": 0.31, "elastically_stable": true, "elastic_constants_GPa": {"C11": 217, "C12": 109, "C13": 113, "C22": 209, "C23": 97.6, "C33": 413, "C44": 70.5, "C55": 69.7, "C66": 49.8}, "density_g_per_cm3": 6.88, "hydrostatic_bulk_modulus_GPa": 152, "bulk_modulus_bounds_GPa": [152, 164], "shear_modulus_bounds_GPa": [65.2, 72.7], "universal_anisotropy_index": 0.65, "bulk_over_shear_modulus": 2.3, "young_moduli_along_x_y_z_GPa": [150, 150, 344], "linear_compressibilities_along_x_y_z_per_TPa": [2.6, 2.96, 1.01], "longitudinal_sound_speed_km_per_s": 6.03, "transverse_sound_speed_km_per_s": 3.16, "mean_sound_speed_km_per_s": 3.54, "debye_temperature_K": 437, "minimum_lattice_thermal_conductivity_W_per_m_K": 1.2}, "measured": ["Measured on WO3 (phase not stated): Debye temperature 380 K (1 to 55 K, calorimetric, heat capacity).", "Measured on WO3 (P21/c): bulk modulus 27 GPa.", "Measured on WO3 (P21/c): density 7.16 g/cm³ (specific gravity).", "Measured on WO3 (P21/c): density 7.16 g/cm³ (crystalline, approximate).", "Measured on WO3 (P21/c): density 7.16 g/cm³."], "structure": {"cell": {"a": 5.469, "b": 5.505, "c": 7.431}, "sites": [["W", "4c", 0, 0.0637, 0.25], ["O", "4a", 0, 0, 0], ["O", "8g", 0.2526, 0.7699, 0.25]], "relaxed_in": "r²SCAN", "starting_structure": "a calculated one from the Materials Project"}, "ground_state": {"method": "r²SCAN", "program": "dft", "energy_above_hull_meV_per_atom": 0, "magnetic_order": "none"}, "run_times": {"this_property": ["r²SCAN relaxation in a fixed cell for the elastic constants, 6 runs (8 atoms, 192 k-points): from 8 s (4 steps) to 10 s (5 steps) on 16 vCPUs (AMD EPYC), summing to 54 s.", "r²SCAN relaxation in a fixed cell for the elastic constants (8 atoms, 192 k-points, 2 steps): 8 s on 4 vCPUs (AMD EPYC).", "Together these used 15 vCPU-minutes."]}}